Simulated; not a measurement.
{"formula": "SrCo4Si6", "space_group": "I-42m", "property": "relaxed structure and formation energy", "method": {"name": "r²SCAN", "program": "dft", "known_error": "On alloys and other crystals with few anions or none in our tests, it missed measured formation enthalpies by 0.05 eV per atom and volumes by 1.5% on average. Its competing phases and elements may have used any of our builds. Put on one zero, their energies agreed within 0.13 meV per atom in nine of ten, but about one magnetic run in fifty ended in another state."}, "notes": ["A learned potential took the relaxation's first steps, and DFT finished it. No distortion of lower symmetry was looked for, except any that an order of spins or orbitals brings, so the crystal may be unstable against one.", "The hull is built from a list of measured and predicted phases of these elements, in the same method. Most of those were relaxed by a learned potential and then loosely by DFT, which in a few left the potential's cell as it was.", "In our tests the cohesive energies of 22 transition metals missed by 0.4 eV per atom on average, and a compound carries its elements' errors in proportion.", "The states at the Fermi level are averaged over about 0.1 eV.", "A label such as Si1 counts that element's sites, in the structure's order.", "The formation energy is relative to fcc Sr (ferromagnetic in r²SCAN, unlike the real metal; the moments lower that metal by about 8 meV per Sr atom), ferromagnetic fcc Co (lower in r²SCAN than its usual form) and diamond Si.", "Our list of phases has no other structure of this formula, so none was compared.", "r²SCAN puts the magnetic metals Cr, Fe and Co too low in energy beside many of their compounds, so one that has been made can seem unstable, most of all where that element is among its competing phases. In our tests, the formation energies of CoSb, Co₂P, Zr₂Co, HfCo₂, FeGe, FeSi and Cr₃Si lay about 0.1 to 0.2 eV per atom above measured ones, but those of Pt's alloys with Cr or Fe (CrPt₃, FePt, FePt₃ and Fe₃Pt) lay about as far below."], "values": {"formation_energy_eV_per_atom": -0.307, "energy_above_hull_meV_per_atom": 163, "cohesive_energy_eV_per_atom": 4.74, "band_gap_eV": 0.0, "states_at_fermi_level_per_eV_per_atom": 0.36, "unenhanced_sommerfeld_coefficient_mJ_per_K2_per_mol_of_atoms": 0.84, "density_g_per_cm3": 5.29, "volume_Å3_per_atom": 14.02, "magnetic_order": "none", "dimensions_of_bonding": 3, "is_polar": false, "nearest_neighbours_Å": {"Co–Si": 2.21, "Sr–Co": 2.98}, "neighbours": {"Sr": "4 Co at 2.98 Å and 12 Si (4 at 3.01, 4 at 3.06 and 4 at 3.15 Å)", "Co": "6 Si at 2.21 to 2.40 Å, 2 Co at 2.53 Å and 1 Sr at 2.98 Å [1 more Co at 2.87 Å]", "Si1": "4 Co at 2.40 Å, 4 Si at 2.74 Å and 2 Sr at 3.06 Å", "Si2": "4 Co (1 at 2.21, 2 at 2.30 and 1 at 2.34 Å), 2 Si at 2.74 Å and 2 Sr at 3.01 and 3.15 Å"}, "lowest_mixture_of_other_formulas": [{"formula": "CoSi", "space_group": "P2_13", "share_of_atoms": 0.545, "formation_energy_eV_per_atom": -0.479, "structure_is_from": "the Materials Project"}, {"formula": "CoSi2", "space_group": "Fm-3m", "share_of_atoms": 0.273, "formation_energy_eV_per_atom": -0.401, "structure_is_from": "the Materials Project"}, {"formula": "SrSi", "space_group": "Cmcm", "share_of_atoms": 0.182, "formation_energy_eV_per_atom": -0.547, "structure_is_from": "the Materials Project"}], "energy_above_that_mixture_meV_per_atom": 163}, "structure": {"cell": {"a": 6.115, "c": 8.249}, "sites": [["Sr", "2a", 0, 0, 0], ["Co", "8i", 0.1661, 0.1661, 0.4088], ["Si", "4c", 0, 0.5, 0], ["Si", "8i", 0.1845, 0.1845, 0.6913]], "relaxed_in": "r²SCAN", "before_relaxation": {"source": "a calculated one from the Alexandria database", "space_group": "I-42m", "cell": {"a": 6.159, "c": 8.313}, "sites": [["Sr", "2a", 0, 0, 0], ["Co", "8i", 0.1662, 0.1662, 0.4088], ["Si", "4c", 0, 0.5, 0], ["Si", "8i", 0.1849, 0.1849, 0.6919]]}}, "notes_on_the_results": {"notes": ["No lower state came from starting with parallel or opposed spins."]}, "run_times": {"relaxation_and_ground_state": ["The learned potential PET-OMat, first guess at the structure, which DFT may not use (11 atoms): 9 s on 4 vCPUs (AMD EPYC).", "r²SCAN single point, 9 runs: from 9 s (11 atoms, 192 k-points, light settings) to 33 s (22 atoms, 96 k-points, spin-polarised, light settings) on 4 vCPUs (Intel Xeon), summing to 3.3 min.", "r²SCAN single point, 2 runs (spin-polarised, light settings): 19 s (11 atoms, 192 k-points) and 24 s (22 atoms, 96 k-points) on 16 vCPUs (Intel Xeon).", "r²SCAN relaxation (11 atoms, 7×7×7 k-mesh, 5 steps): 11 s on 16 vCPUs (Intel Xeon).", "r²SCAN single point with band energies (11 atoms, 7×7×7 k-mesh, bands at 145 k-points): 14 s on 16 vCPUs (Intel Xeon).", "Together these used 32 vCPU-minutes."]}}